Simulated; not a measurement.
{"formula": "FeNi3", "space_group": "Pnma", "property": "relaxed structure and formation energy", "method": {"name": "r²SCAN", "program": "dft", "known_error": "On magnetic metals in our tests, it missed measured formation enthalpies by 0.08 eV per atom and volumes by 2% on average. Its competing phases and elements may have used any of our builds. Put on one zero, their energies agreed within 0.13 meV per atom in nine of ten, but about one magnetic run in fifty ended in another state."}, "notes": ["A learned potential took the relaxation's first steps, and DFT finished it. No distortion of lower symmetry was looked for, except any that an order of spins or orbitals brings, so the crystal may be unstable against one.", "The hull is built from a list of measured and predicted phases of these elements, in the same method. Most of those were relaxed by a learned potential and then loosely by DFT, which in a few left the potential's cell as it was.", "In our tests the cohesive energies of 22 transition metals missed by 0.4 eV per atom on average, and a compound carries its elements' errors in proportion.", "The states at the Fermi level are averaged over about 0.1 eV.", "A label such as Ni1 counts that element's sites, in the structure's order.", "The formation energy is relative to ferromagnetic bcc Fe and ferromagnetic fcc Ni.", "r²SCAN puts the magnetic metals Cr, Fe and Co too low in energy beside many of their compounds, so one that has been made can seem unstable, most of all where that element is among its competing phases. In our tests, the formation energies of CoSb, Co₂P, Zr₂Co, HfCo₂, FeGe, FeSi and Cr₃Si lay about 0.1 to 0.2 eV per atom above measured ones, but those of Pt's alloys with Cr or Fe (CrPt₃, FePt, FePt₃ and Fe₃Pt) lay about as far below.", "r²SCAN can give a metal moments that are too large, or that the real one lacks, and can choose the wrong order."], "structure": {"cell": {"a": 4.303, "b": 8.119, "c": 4.974}, "sites": [["Fe", "4c", 0.0814, 0.25, 0.1105], ["Ni", "4c", 0.0858, 0.25, 0.6177], ["Ni", "8d", 0.247, 0.0014, 0.3691]], "relaxed_in": "r²SCAN", "before_relaxation": {"source": "a calculated one from the Alexandria database", "space_group": "Pnma", "cell": {"a": 4.339, "b": 8.167, "c": 5.018}, "sites": [["Fe", "4c", 0.0817, 0.25, 0.1129], ["Ni", "4c", 0.0833, 0.25, 0.6181], ["Ni", "8d", 0.2492, 0.0019, 0.3694]]}}, "values": {"formation_energy_eV_per_atom": -0.043, "energy_above_hull_meV_per_atom": 87, "cohesive_energy_eV_per_atom": 4.7, "band_gap_eV": 0.0, "states_at_fermi_level_per_eV_per_atom": 0.77, "unenhanced_sommerfeld_coefficient_mJ_per_K2_per_mol_of_atoms": 1.81, "density_g_per_cm3": 8.87, "volume_Å3_per_atom": 10.86, "magnetic_order": "ferromagnetic", "kind_of_order_is_decided_in_this_method": true, "net_moment_μB_per_formula_unit": 5.07, "dimensions_of_bonding": 3, "is_polar": false, "nearest_neighbours_Å": {"Fe–Ni": 2.42, "Ni–Ni": 2.46}, "neighbours": {"Fe": "10 Ni at 2.42 to 2.52 Å and 2 Fe at 2.56 Å [anticuboctahedron]", "Ni1": "4 Fe (1 at 2.42, 2 at 2.45 and 1 at 2.52 Å) and 8 Ni at 2.47 to 2.52 Å [anticuboctahedron]", "Ni2": "9 Ni at 2.46 to 2.54 Å and 3 Fe (2 at 2.48 and 1 at 2.50 Å) [cuboctahedron]"}, "lowest_mixture_of_other_formulas": [{"formula": "Fe3Ni7", "space_group": "C2/m", "share_of_atoms": 0.625, "formation_energy_eV_per_atom": -0.11, "structure_is_from": "Alexandria"}, {"formula": "FeNi5", "space_group": "Cmmm", "share_of_atoms": 0.375, "formation_energy_eV_per_atom": -0.085, "structure_is_from": "Alexandria"}], "energy_above_that_mixture_meV_per_atom": 58}, "measured": ["Measured on Ni3Fe (Pm-3m): saturation moment per atom 1.183 μB (magnetic induction).", "Measured on Ni3Fe (Cu3Au type, Pm-3m): saturation moment per atom 1.2 μB (ordered, approximate).", "Measured on FeNi3 (Pm-3m): volume 11.14 Å³/atom (diffraction)."], "notes_on_the_results": {"notes": ["The crystal lies 87 meV per atom above another structure of this formula, a measured one (COD 9013941) in space group Pm-3m. That structure has a formation energy of −0.130 eV per atom and 10.8 Å³ per atom, and is listed with 4 atoms in its primitive cell. On its own mesh of k-points, that structure's gap is zero in r²SCAN."]}, "run_times": {"relaxation_and_ground_state": ["The learned potential PET-OMat, first guess at the structure, which DFT may not use (16 atoms): 7 s on 4 vCPUs (AMD EPYC).", "r²SCAN single point, 2 runs (16 atoms): 15 s (180 k-points, light settings) and 16 s (48 k-points, spin-polarised) on 4 vCPUs (AMD EPYC).", "r²SCAN single point, 17 runs (spin-polarised): from 12 s (16 atoms, 180 k-points, light settings) to 79 s (32 atoms, 240 k-points) on 16 vCPUs (AMD EPYC), summing to 8.1 min.", "r²SCAN relaxation, 5 runs (spin-polarised): from 23 s (16 atoms, 224 k-points, 4 steps) to 2.4 min (32 atoms, 240 k-points, 4 steps) on 16 vCPUs (AMD EPYC), summing to 5.7 min.", "r²SCAN single point (16 atoms, 180 k-points, spin-polarised, light settings): 33 s on 16 vCPUs (AMD EPYC).", "r²SCAN single point with band energies (16 atoms, 480 k-points, bands at 240 k-points, spin-polarised): 60 s on 16 vCPUs (AMD EPYC).", "Together these used 4.1 vCPU-hours."]}}